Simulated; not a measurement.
{"formula": "ZrCl4", "space_group": "P2/c", "property": "orbital make-up of the electronic states", "method": {"name": "r²SCAN+rVV10, with Löwdin's projections of the states", "program": "our DFT code", "known_error": "In our tests on 61 crystals, our DFT code and VASP agreed within 0.05 eV on a centre and 1 point on a share nine times in ten, but another choice of orbitals often changes a share by 10 to 60% of itself, and typically moves a centre by 0.1 eV, or by 0.3 for an early metal's d and 0.7 for a metal's p."}, "notes": ["Our DFT code projects the states on free atoms' orbitals, made orthogonal by Löwdin's method, and our own script averages over energy, so counts and shares are approximate.", "A shell's centre is the mean energy of the middle 80% of its filled states, over all its element's atoms, and its marks are the means around their 10% and 90% points. Its count includes its share of the bonds, so a formally empty shell has one too.", "Energies are from the valence-band top, and states are counted down to −17 eV. A shell may have gaps between its marks, so its centre is a mean and needn't be a level. Weight in a distant band can pull a mark far out, and the centre too.", "The shares of the highest filled and the lowest empty state are means over any states that are degenerate with them. Those within 0.3 eV can differ, since a flatter band nearby can outweigh that state.", "The rest of the states lies in shells that aren't named, such as most elements' outer s, or in no orbital, as between the atoms. Most metals' empty p shells aren't projected on, so their neighbours' counts and shares take in part of that weight.", "The remaining notes are on the crystal's structure and ground state.", "The gap of a halide in r²SCAN+rVV10 is typically 25 to 35% too narrow, by our tests."], "values": {"filled_shells": {"Zr 4d": {"electrons_per_atom": 2.4, "centre_eV": null, "lower_mark_eV": null, "upper_mark_eV": -0.9}, "Cl 3p": {"electrons_per_atom": 5.3, "centre_eV": -1.48, "lower_mark_eV": -3.0, "upper_mark_eV": -0.3}}, "shares_within_0.3_eV_of_the_valence_band_top_percent": {"Cl 3p": 98, "Zr 4d": 1, "the rest": 1}, "shares_within_0.3_eV_of_the_conduction_band_bottom_percent": {"Zr 4d": 78, "Cl 3p": 18, "the rest": 4}, "shares_of_the_highest_filled_state_percent": {"Cl 3p": 99}, "shares_of_the_lowest_empty_state_percent": {"Zr 4d": 75, "Cl 3p": 20, "the rest": 5}}, "structure": {"cell": {"a": 6.307, "b": 7.341, "c": 6.214, "beta": 109.05}, "sites": [["Zr", "2e", 0, 0.1672, 0.25], ["Cl", "4g", 0.2306, 0.1093, 0.9973], ["Cl", "4g", 0.2572, 0.3684, 0.4852]], "relaxed_in": "r²SCAN+rVV10", "starting_structure": "a measured one from the Crystallography Open Database"}, "ground_state": {"method": "r²SCAN+rVV10", "program": "our DFT code", "energy_above_hull_meV_per_atom": 0, "magnetic_order": "none"}, "notes_on_the_results": {"notes": ["Part of Zr 4d lies far down, among the s bands, which pull its lower mark down to −11.3 eV, and can pull its centre too, which comes out at −2.92 eV, so neither is given as a value."]}, "run_times": {"this_property": ["Our DFT code, r²SCAN+rVV10 single point with density of states (10 atoms, 100 k-points, 800-point k-mesh for the density of states): 24 s on 16 vCPUs (AMD EPYC)."]}}